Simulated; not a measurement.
{"formula": "C10H8Br2Fe", "space_group": "P2_1", "property": "refractive index and optical absorption", "method": {"name": "r²SCAN+rVV10 by independent particles, moved to HSE06's gap, without excitons, local fields, phonons or spin–orbit coupling", "program": "dft"}, "notes": ["The onsets rest on HSE06's gap, which is too narrow in such crystals, and leave out excitons, which lower a real edge and so take back much of that error, or reverse it. In our two tests, that gap lay 0.3 and 0.4 eV above the measured edge of absorption.", "Coordinates of k are in the reciprocal axes of the conventional cell.", "The remaining notes are on the crystal's structure and ground state.", "In a crystal of molecules, the gap in r²SCAN+rVV10 was typically 35 to 45% narrower than by G₀W₀ in our tests."], "caution": "Some of these results are doubtful; see the notes after them.", "values": {"refractive_index_at_long_wavelengths": 1.82, "electronic_permittivity": 3.32, "refractive_index_at_589_nm": 1.85, "refractive_index_at_589_nm_by_polarisation": {"at 41° from a": 1.76, "along b": 1.89, "at 33° from c": 1.9}, "birefringence_at_long_wavelengths": 0.125, "birefringence_at_589_nm": 0.141, "abbe_number": 37, "onset_of_direct_absorption_at_1_per_μm_eV": 4.88, "onset_above_band_gap_eV": 0.07, "onset_of_direct_absorption_at_10_per_μm_eV": 6.21, "direct_absorption_at_589_nm_per_μm": 0, "efficiency_of_an_ideal_solar_cell_0.5_μm_thick_by_direct_absorption_percent": 0.0}, "structure": {"cell": {"a": 6.171, "b": 9.968, "c": 7.752, "beta": 98.31}, "sites": [["Fe", "2a", 0.137, -0.0008, 0.2776], ["C", "2a", -0.0032, 0.1486, 0.1205], ["C", "2a", 0.0286, 0.3268, 0.6928], ["C", "2a", 0.0709, 0.9828, 0.5261], ["C", "2a", 0.0759, 0.0444, 0.0198], ["C", "2a", 0.1076, 0.433, 0.5952], ["C", "2a", 0.1765, 0.1992, 0.2396], ["C", "2a", 0.1985, 0.8115, 0.3713], ["C", "2a", 0.2618, 0.9074, 0.5052], ["C", "2a", 0.3052, 0.0325, 0.0774], ["C", "2a", 0.3692, 0.127, 0.2136], ["H", "2a", 0.0189, 0.484, 0.0793], ["H", "2a", 0.0641, 0.066, 0.6143], ["H", "2a", 0.1211, 0.27, 0.797], ["H", "2a", 0.1714, 0.6816, 0.8903], ["H", "2a", 0.1668, 0.2753, 0.3377], ["H", "2a", 0.2737, 0.4702, 0.613], ["H", "2a", 0.4245, 0.9199, 0.5758], ["H", "2a", 0.4683, 0.6411, 0.7161], ["Br", "2a", 0.3817, 0.6764, 0.3027], ["Br", "2a", 0.4932, 0.9154, 0.9783]], "relaxed_in": "r²SCAN+rVV10", "starting_structure": "a measured one from the Crystallography Open Database"}, "ground_state": {"method": "r²SCAN+rVV10", "program": "dft", "energy_above_hull_meV_per_atom": 287, "magnetic_order": "none"}, "notes_on_the_results": {"notes": ["The shift to HSE06's gap, of 1.74 eV, is probably set by d or f levels. It would then be false for the other transitions, and this spectrum far from the real one.", "Every transition is moved up by 1.74 eV, which makes the least direct gap 4.88 eV, as in HSE06. The band gap in HSE06 is 4.81 eV, and without phonons nothing is absorbed between the two.", "The transition across r²SCAN+rVV10's least direct gap, at the zone-boundary point k = (0.5, 0, 0), is weak: its Kane energy 2|p|²/m is 0.02 eV, as a mean over polarisations. Several states lie at each end, and the Kane energy is summed over those at one end. The first transition at that point whose mean Kane energy is 1 eV or more lies 1.39 eV higher.", "Some polarisation reaches 1 per μm at 4.88 eV, and at 5.81 eV all of them do, a spread of 0.93 eV. The first polarisation lies at 30° from c and the last at 34° from a, 86° apart. In between, the strongest absorption falls back to 0.01 per μm, at 5.69 eV.", "Up to 12 eV, the mean ε₂, smoothed by 0.1 eV, has 7 peaks, of which the lowest in energy and the most prominent are 0.28 at 5.4 eV, 5.4 at 6.9 eV, 4.1 at 8.8 eV and 4.4 at 10.8 eV.", "If this gap lies between the filled and the empty d levels of Fe, HSE06 may overstate it, since in pyrite it sets such levels over 1 eV farther apart than GW does (Zhang and Jiang, 2021, Front. Chem. 9, 747972). The onsets would then be too high, and the index too low."], "on_the_method": {"known_error": "In our test on pyrite, in which so large a shift was set by d levels, this method put the edge of absorption over 1 eV too high."}}, "run_times": {"this_property": ["HSE06 single point with band energies (42 atoms, 12 k-points, bands at 6 k-points): 54 s on 16 vCPUs (Intel Xeon).", "r²SCAN+rVV10 single point with independent-particle optics (42 atoms, 36 k-points, 18-point k-mesh for the optics, 197 bands, k·p interpolation between the k-points): 59 s on 16 vCPUs (Intel Xeon).", "r²SCAN+rVV10 single point with independent-particle optics (42 atoms, 36 k-points, 1 k-point for the optics, 71 empty bands): 29 s on 16 vCPUs (Intel Xeon).", "Together these used 38 vCPU-minutes."]}}